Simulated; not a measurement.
{"formula": "BaSrRu2Si2", "space_group": "P4mm", "property": "electric field gradients and quadrupole couplings", "method": {"name": "r²SCAN+rVV10", "program": "dft", "known_error": "In our tests on 74 crystals, 83 quadrupole couplings of various elements lay typically 10% from the measured ones, and within 25% four times in five, though small ones can be far off."}, "notes": ["The gradients are for atoms at rest. Vzz is the tensor's principal value of largest size. A coupling is the size of eQVzz/h, for the isotope's tabulated quadrupole moment Q (Stone, IAEA, INDC(NDS)-0833, 2021). A site's number counts its element's sites in the structure's order."], "caution": "Some of these results are doubtful; see the notes after them.", "structure": {"cell": {"a": 4.26, "c": 8.863}, "sites": [["Ba", "1a", 0, 0, 0], ["Sr", "1b", 0.5, 0.5, 0.4257], ["Ru", "2c", 0.5, 0, 0.6994], ["Si", "1a", 0, 0, 0.5844], ["Si", "1b", 0.5, 0.5, 0.8166]], "relaxed_in": "r²SCAN+rVV10", "starting_structure": "a calculated one from the Open Quantum Materials Database"}, "values": {"sites": {"Ba": {"Vzz_1e21_V_per_m2": -7.41, "asymmetry": 0.0, "Vzz_axis": "along c (towards a neighbouring Si)", "isotope": "137Ba", "quadrupole_coupling_size_MHz": 42.3, "highest_NQR_line_MHz": 21.2}, "Sr": {"Vzz_1e21_V_per_m2": -2.75, "asymmetry": 0.0, "isotope": "87Sr", "quadrupole_coupling_size_MHz": 20.3, "highest_NQR_line_MHz": 3.38}, "Ru": {"Vzz_1e21_V_per_m2": 10.1, "asymmetry": 0.05, "isotope": "101Ru", "quadrupole_coupling_size_MHz": 112, "highest_NQR_line_MHz": 33.5}, "Si1": {"Vzz_1e21_V_per_m2": 2.9, "asymmetry": 0.0}, "Si2": {"Vzz_1e21_V_per_m2": 1.87, "asymmetry": 0.0}}}, "ground_state": {"method": "r²SCAN+rVV10", "program": "dft", "energy_above_hull_meV_per_atom": 2, "magnetic_order": "none"}, "notes_on_the_results": {"notes": ["At Sr, Ru, Si1 and Si2, a coarser mesh of k-points may change the gradient by up to a quarter, or by 0.04 × 10²¹ V/m² where it is small."]}, "run_times": {"this_property": ["r²SCAN+rVV10 single point with electric field gradients (6 atoms, 2,400 k-points): 15 s on 16 vCPUs (AMD EPYC).", "r²SCAN+rVV10 single point with electric field gradients (6 atoms, 1,152 k-points): 34 s on 4 vCPUs (AMD EPYC).", "Together these used 6.3 vCPU-minutes."]}}